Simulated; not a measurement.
{"formula": "Rb6Au2H3Br", "space_group": "C2/m", "property": "band gap", "method": {"name": "HSE06, without phonons or spin–orbit coupling, but for the values that name the coupling", "program": "dft", "known_error": "In our tests on 150 semiconductors to which it gave 1 to 4 eV, HSE06 missed the measured gap by 0.3 eV on average, and was up to about 1 eV too narrow in ionic ones."}, "notes": ["The change that spin–orbit coupling makes to the gap is from HSE06 made self-consistent with it.", "Coordinates of k are in the reciprocal axes of the conventional cell."], "caution": "The crystal's structure or ground state is in some doubt; see the notes after the results.", "structure": {"cell": {"a": 19.953, "b": 4.616, "c": 8.807, "beta": 111.37}, "sites": [["Rb", "4i", 0.1501, 0, 0.1692], ["Rb", "4i", 0.1811, 0, 0.6302], ["Rb", "4i", 0.5095, 0, 0.7794], ["Au", "4i", 0.2961, 0, 0.053], ["H", "2a", 0, 0, 0], ["H", "4i", 0.3367, 0, 0.6159], ["Br", "2c", 0, 0, 0.5]], "relaxed_in": "r²SCAN+rVV10", "starting_structure": "a calculated one from the Alexandria database"}, "values": {"band_gap_eV": 1.68, "gap_type": "indirect", "valence_top_at": "zone-boundary point k = (1, 0, 0)", "conduction_bottom_at": "Γ", "least_direct_gap_eV": 1.75, "least_direct_gap_at": "Γ", "band_gap_with_spin_orbit_eV": 1.69, "least_direct_gap_with_spin_orbit_eV": 1.76}, "ground_state": {"method": "r²SCAN+rVV10", "program": "dft", "energy_above_hull_meV_per_atom": 30, "band_gap_eV": 1.51, "band_gap_with_spin_orbit_eV": 1.51, "magnetic_order": "none"}, "notes_on_the_results": {"notes": ["The remaining notes are on the crystal's structure and ground state.", "The crystal's relaxation moved far from the starting structure."]}, "run_times": {"this_property": ["HSE06 single point with band energies, 2 runs (12 atoms): 17 s (15 k-points, bands at 1 k-point) and 25 s (36 k-points, bands at 3 k-points) on 16 vCPUs (Intel Xeon).", "HSE06+SOC single point with band energies (12 atoms, 15 k-points, bands at 1 k-point): 2.0 min on 16 vCPUs (Intel Xeon).", "Together these used 43 vCPU-minutes."]}}